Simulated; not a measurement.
{"formula": "Ag3Sn2Si3P6", "space_group": "I-43m", "property": "point defect", "of": {"defect": "Si vacancy"}, "method": {"name": "HSE06 supercell at one k-point, with the atoms held where r²SCAN left them after a search in PBEsol, and corrected for its size", "program": "VASP 6.6.1, with our DFT code for the band gap and the permittivities, and pydefect 0.10.1 for the correction", "known_error": "This sort of defect wasn't checked systematically, but donors' levels deeper than 0.1 eV were 0.3 eV from measured ones on average, and anion vacancies' 0.5 eV."}, "notes": ["Charges from +2 to −4 were calculated, in a supercell of 56 atoms whose images lie 10.4 Å apart. There, at one mean-value k-point, away from Γ, VASP relaxed 23 defect structures with PBEsol, and then, with r²SCAN, the best at each charge that the defect held. A relaxation stops, often at its first step in the second functional, once it is predicted to gain under 4 meV more in the first or 8 meV in the second, and that gain is counted. One that runs out of steps may have up to 50 meV left. The size correction (after Kumagai and Oba) uses a static permittivity of 19.6, from our DFT code's perturbation theory with r²SCAN. That functional gives this crystal a direct gap of only 0.40 eV, so the permittivity is a rough one, from a coarse k-mesh that avoids the points of high symmetry.", "VASP then ran HSE06 on four of the defect's structures and on the perfect cell, with the atoms held. Those are the states that were stable in r²SCAN or might become so, and the hybrid hasn't tested any other charge. The valence-band top is the perfect cell's highest level, moved by r²SCAN's step from its k-point to the true top, and the gap of 0.5 eV is HSE06's by our DFT code. These values leave out spin–orbit coupling, which hardly changes the ground state's gap."], "caution": "Some of these results are doubtful; see the notes after them.", "values": {"host_band_gap_eV": 0.51}, "structure": {"cell": {"a": 10.407}, "sites": [["Ag", "12e", 0.1966, 0, 0], ["Sn", "8c", 0.2053, 0.2053, 0.2053], ["Si", "12d", 0.25, 0.5, 0], ["P", "24g", 0.1257, 0.1257, 0.6266]], "relaxed_in": "r²SCAN", "starting_structure": "a measured one from the Crystallography Open Database"}, "ground_state": {"method": "r²SCAN", "program": "our DFT code", "energy_above_hull_meV_per_atom": 0, "magnetic_order": "none"}, "notes_on_the_results": {"notes": ["As the Fermi level rises through the gap, the defect's charge seems to go from 0 to −4. (0/−4) isn't settled: at a charge of −3, no state was found that holds its hole, but with a calculated band mass of 0.67 free-electron masses that would be bound too tightly for a hydrogen-like model. Whatever that state's energy, the charges −2 and −4 cross 0.16 eV above the valence-band top and 0.35 eV below the conduction-band bottom. The charge of 0 may not be stable at all, since the state at a charge of −3 may lie lower. No positive state was found to be stable in the gap.", "Counting from the valence-band top, the study from r²SCAN's energies, in the same gap, has (0/−4) unsettled at 0.27 eV. Not all of that study's levels are settled.", "At a charge of 0, one P atom nearby moves 2.2 Å, into the empty site, and then has 3 P at 2.22 Å. At a charge of −4, its 4 nearest P (at first 2.26 Å away) move about 0.15 Å inwards.", "These further numbers aren't settled. By HSE06's own states, at 0, −1, −2 and −4, (0/−4) lies 0.18 eV below the conduction-band bottom.", "At a charge of 0 it has in effect become P on Si's site beside a vacancy of P. No barrier to that change was calculated, so a plain vacancy may persist, with other levels. Only the nearest neighbours are listed, so longer bonds may be left out.", "The study in r²SCAN has these doubts, which the hybrid hasn't tested. Two or more of the vacancy's holes can bond the anions around it in many ways, and the search began from few of those. In our tests on cations' vacancies a wider one lowered some states by over 1 eV, and changed the stable charges of 25 of 38, mostly by adding a positive one low in the gap. So at the charges that hold that many holes the energy may be too high, and a stable charge or a level may be missing or wrong.", "The remaining notes are on the crystal's structure and ground state.", "In r²SCAN, a gap as narrow as this crystal's is often half the real one, or less."]}, "run_times": {"this_property": ["Our DFT code, r²SCAN single point (28 atoms, 3×3×3 k-mesh): 10 s on 4 vCPUs (Intel Xeon 6975P-C).", "Our DFT code, HSE06 single point with band energies (28 atoms, 3×3×3 k-mesh, bands at 2 k-points): 2.4 min on 16 vCPUs (AMD EPYC).", "Our DFT code, r²SCAN single point with band energies (28 atoms, 32 k-points, bands at 4 k-points): 20 s on 4 vCPUs (AMD EPYC 9R45).", "Our DFT code, r²SCAN DFPT permittivity and Born charges with their ground state (28 atoms, 3×3×3 k-mesh): 5.4 min on 16 vCPUs (AMD EPYC).", "Our DFT code, r²SCAN DFPT Γ-point phonons with their ground state (28 atoms, 3×3×3 k-mesh): 3.0 min on one H100 GPU.", "pydefect, finite-size charge corrections, 25 runs: 2 to 3 s each on 4 vCPUs, summing to 59 s.", "Its runs, timed or not, include those on the perfect crystal, and the semilocal search for the defect's structures."]}}